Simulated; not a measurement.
{"formula": "YVSe2S2", "space_group": "P-1", "property": "one free layer's structure and bands, and the energy to peel it off the crystal", "method": {"name": "r²SCAN+rVV10, with HSE06 for the gap that is marked so", "program": "dft", "known_error": "In our tests its exfoliation energies lay within the wide scatter of measurements for three crystals and 35% under the one measurement for a fourth, the gaps of 11 monolayers were on average a fifth narrower than tunnelling spectra give on a substrate (which itself narrows them), and the ionisation energies of three dichalcogenides were within 0.15 eV of the usual values on a substrate, so that with the narrow gaps their affinities came out 0.4 to 0.6 eV too large, while wide-gap BN's ionisation energy was 1.5 eV too small. Those tests were all without HSE06."}, "notes": ["Here k is in the reciprocal vectors of the layer's cell.", "The layer's values leave out spin–orbit coupling.", "The shortest contact between the crystal's layers is S–S.", "The layer was relaxed with about 14 Å of vacuum between its images, keeping its symmetry, and wasn't tested for distortions or unstable vibrations. Its cell is converged to about 0.3% by its stress, with any steps made between relaxations in fixed cells.", "The space group and the ground state are the bulk crystal's, as are the sizes of the errors in the later notes, though their warnings about the method hold for the layer too."], "caution": "Some of these results are doubtful; see the notes after them.", "structure": {"free_layer": {"layer_group_in_its_standard_setting": "p-1", "cell": {"a": 6.585, "b": 6.733, "gamma": 96.83}, "columns": ["element", "x", "y", "height_Å"], "atoms": [["Y", 0.1956, 0.788, -0.406], ["Y", 0.8044, 0.212, 0.406], ["V", 0.7039, 0.7479, -1.379], ["V", 0.2961, 0.2521, 1.379], ["Se", 0.4321, 0.7244, -2.73], ["Se", 0.3955, 0.2194, -0.774], ["Se", 0.6045, 0.7806, 0.774], ["Se", 0.5679, 0.2756, 2.73], ["S", 0.9183, 0.0072, -1.814], ["S", 0.8937, 0.5078, -1.555], ["S", 0.1063, 0.4922, 1.555], ["S", 0.0817, 0.9928, 1.814]], "relaxed_in": "r²SCAN+rVV10"}, "bulk_crystal": {"cell": {"a": 6.579, "b": 6.71, "c": 7.03, "alpha": 87.09, "beta": 90.16, "gamma": 83.24}, "sites": [["Y", "2i", 0.1976, 0.21, 0.0574], ["V", "2i", 0.2922, 0.7566, 0.8043], ["Se", "2i", 0.3952, 0.773, 0.111], ["Se", "2i", 0.4383, 0.256, 0.3887], ["S", "2i", 0.0799, 0.0216, 0.742], ["S", "2i", 0.1003, 0.5186, 0.7749]], "relaxed_in": "r²SCAN+rVV10", "starting_structure": "a calculated one from the Open Quantum Materials Database"}}, "values": {"exfoliation_energy_meV_per_Å2": 16.3, "exfoliation_energy_meV_per_atom": 60, "layer_band_gap_eV": 1.34, "layer_gap_is_direct": null, "layer_least_direct_gap_eV": 1.43, "layer_least_direct_gap_at": "a point near k = (0.17, −0.04)", "layer_band_gap_hse06_eV": 2.03, "layer_ionisation_energy_eV": 6.59, "layer_electron_affinity_eV": 5.25, "layer_magnetic_order": "none", "layer_thickness_between_outermost_nuclei_Å": 5.46, "layer_strain_when_freed_percent": {"least": 0.1, "greatest": 0.3}, "layer_spacing_in_the_crystal_Å": 7.02, "shortest_contact_between_layers_Å": 3.59}, "ground_state": {"method": "r²SCAN+rVV10", "program": "dft", "energy_above_hull_meV_per_atom": 134, "magnetic_order": "none"}, "notes_on_the_results": {"notes": ["The layer's gap comes out indirect, with its valence top at a point near k = (0.4, −0.06) and its conduction bottom at Γ, but by under 0.1 eV, too little for the method to settle.", "In HSE06, by the DFT code, at the same positions and without spin–orbit coupling, the layer's gap is 2.03 eV, direct or nearly so. The crystal's gap in HSE06 is 1.71 eV.", "The remaining notes are on the crystal's structure and ground state.", "At its size, the gap in r²SCAN+rVV10 is typically 20 to 40% too narrow, by our tests, and can be under half the real one."]}, "run_times": {"this_property": ["r²SCAN+rVV10 single point, 8 runs (12 atoms, 4×4×4 k-mesh): 6 to 9 s each on 16 vCPUs (AMD EPYC), summing to 60 s.", "r²SCAN+rVV10 single point, 2 runs (12 atoms, 16 k-points, cell with vacuum): 17 to 19 s each on 4 vCPUs (AMD EPYC).", "r²SCAN+rVV10 relaxation in a fixed cell, 5 runs (12 atoms, 16 k-points, cell with vacuum): from 12 s to 16 s (both of those: 5 steps) on 16 vCPUs (AMD EPYC), summing to 66 s.", "r²SCAN+rVV10 single point with band energies, 3 runs (12 atoms, 16 k-points, cell with vacuum): from 13 s (bands at 33 k-points) to 18 s (bands at 54 k-points) on 16 vCPUs (AMD EPYC), summing to 47 s.", "HSE06 single point with band energies (12 atoms, 9 k-points, bands at 3 k-points, cell with vacuum): 20 s on 32 vCPUs (AMD EPYC).", "HSE06 single point with band energies (12 atoms, 48 k-points, bands at 2 k-points): 27 s on 16 vCPUs (AMD EPYC).", "Together these used 66 vCPU-minutes."]}}